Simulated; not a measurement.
{"reaction": "Al(NMe2)2(OH) → Al(NMe2)(OH) + NMe2", "what": "Loss of NMe2 from bis(dimethylamido)(hydroxo)aluminium as a radical, in the gas", "ligands": {"NMe2": "dimethylamido", "OH": "hydroxo"}, "about": "Each species is calculated as one uncharged molecule in vacuum, in its lowest form found, whatever its form in a real solid, liquid or vapour. Molecules are chosen to fill series, and some have never been made.", "series": ["Loss of NMe2 from M(NMe2)2(OH) as a radical, in the gas", "Loss of X from Al(OH)X2 as a radical, in the gas", "Loss of NMe2 from Al(NMe2)2Z as a radical, in the gas", "Loss of NMe2 from Al(NMe2)ₙ(OH)₃₋ₙ as a radical, in the gas"], "method": {"program": "Our DFT code, in Gaussian basis sets, with all electrons and scalar relativity (X2C).", "structures": "Shapes, conformers and spins were searched with the learned potential OrbMol-v2. The lowest few of each spin were then relaxed in PBE0-D3(BJ), which also gave the harmonic vibrations. That used x2c-TZVPPall on C and H, and the energies' basis on other atoms.", "energies": "Single points on those structures, each with a search for lower electronic states, in x2c-TZVPPall (quadruple zeta from K on) with added diffuse functions, and with no counterpoise correction. Open shells are unrestricted, and so is a singlet where that lowers it. Each species has the spin that is lowest in ωB97M-V, which is the main method. ωB97M(2) is a double hybrid.", "CCSD(T)": "On restricted Hartree–Fock orbitals, in x2c-TZVPPall, plus MP2's change on going to x2c-QZVPPall with added diffuse functions. Hf to Hg instead have cc-pwCVTZ-PP and cc-pwCVQZ-PP, with core potentials. The valence is correlated, with any shells just under it, and the rest is frozen. It isn't extrapolated to a complete basis.", "ωB97M-V in PySCF": "A repeat in a second code, PySCF, on the same structures, in def2-TZVPPD, which has core potentials beyond Kr and otherwise no relativity.", "thermal_terms": "An ideal gas at 1 bar, of rigid rotors with PBE0-D3(BJ)'s unscaled harmonic vibrations. The entropy of modes under about 100 cm⁻¹ is damped by Grimme's formula. Only one conformer counts, so entropies and free energies of floppy molecules are rough. All the methods share these terms, and the spin–orbit shift.", "charges_and_bond_orders": "Intrinsic charges and spin populations come from our DFT code's own form of intrinsic atomic orbitals, and bond orders are Wiberg–Mayer indices in similar orbitals.", "spin_orbit_coupling": "Only degenerate radicals' first-order lowering is counted, from their PBE0 orbitals, or for a free atom from our DFT code's built-in PBE atom."}, "check_against_measurements": "This reaction counts as unchecked, as the check had too few cases like it. On 36 measured main-group bond enthalpies (nearly all to H, halogens or alkyls, and none of them to Ga or In), ωB97M-V is off by a mean of 10 kJ/mol (3.1%), and passes the marks that were set beforehand.", "check_of_the_search": "Of 139 random reactions that were searched again, with 2.5 times the effort and other random starts, 0 of 263 species and 2 of 32 saddles came out over 4 kJ/mol lower. The largest fall in a barrier was 41 kJ/mol (13%). The reaction enthalpies moved by a mean of 0.1 kJ/mol (0.04%). That leaves out 1 whose repeat hadn't ended.", "products_less_reactants": {"enthalpy_at_298_K_kJ_per_mol": {"ωB97M-V": 386.5, "PBE0-D3(BJ)": 355.5, "r²SCAN-D4": 345.2, "ωB97M(2)": 380.5, "CCSD(T)": 381.9, "ωB97M-V in PySCF": 386.3}, "agreement": "The 6 values agree on its sign. They span 41 kJ/mol, or 11% of ωB97M-V's.", "its_parts_kJ_per_mol": {"ωB97M-V electronic energy": 399.3, "spin–orbit shift": 0.0, "PBE0-D3(BJ) zero-point energy": -15.3, "heating to 298 K": 2.5}, "PBE0-D3(BJ)_entropy_at_298_K_J_per_mol_K": 187, "ωB97M-V_Gibbs_energy_at_1_bar_kJ_per_mol": {"298 K": 331, "500 K": 292, "700 K": 254}, "D3(BJ)_dispersion's_part_of_PBE0's_value_kJ_per_mol": 11.2}, "the_broken_bond_in_PBE0-D3(BJ)": {"ligand": "NMe2", "distances_Å": {"Al–N": 1.774}, "bond_order": 0.84, "relaxed_force_constant_N_per_m": 380, "ligand's_intrinsic_charge_e": -0.41, "ligand's_Bader_charge_e": -0.81, "electronic_energy_to_part_the_unrelaxed_fragments_kJ_per_mol": 372, "their_relaxation_afterwards_kJ_per_mol": {"the rest": -3, "the ligand": -1}}, "ceilings_on_the_rate": {"method": "A rough ceiling, as no path was searched: the equilibrium constant, times the rate at which the two products would rejoin if every collision of hard spheres 5 Å across did so, and at most kT/h. A barrier to rejoining, a change of spin or the need to line up makes the real rate lower, perhaps by powers of ten. It's the forward rate alone, in the high-pressure limit, so a small molecule at a reactor's pressure can be far slower, and a surface far faster. The rates aren't checked against measurements, and an error of 10 kJ/mol changes one 8-fold at 300 °C. The methods share their entropies, whose error can be tenfold too, and isn't in the spread.", "200 °C": {"log10_of_the_rate_per_s": {"ωB97M-V": -23.0, "PBE0-D3(BJ)": -19.6, "r²SCAN-D4": -18.4, "ωB97M(2)": -22.3, "CCSD(T)": -22.5}, "spread_across_methods_in_powers_of_ten": 4.6, "in_ωB97M-V": {"set_by": "the products' parting", "ΔH_kJ_per_mol": 385, "log10_of_the_prefactor_of_exp(−ΔH/RT)_per_s": 19.6}}, "300 °C": {"log10_of_the_rate_per_s": {"ωB97M-V": -15.6, "PBE0-D3(BJ)": -12.7, "r²SCAN-D4": -11.8, "ωB97M(2)": -15.0, "CCSD(T)": -15.1}, "spread_across_methods_in_powers_of_ten": 3.8, "in_ωB97M-V": {"set_by": "the products' parting", "ΔH_kJ_per_mol": 384, "log10_of_the_prefactor_of_exp(−ΔH/RT)_per_s": 19.5}}, "400 °C": {"log10_of_the_rate_per_s": {"ωB97M-V": -10.4, "PBE0-D3(BJ)": -8.0, "r²SCAN-D4": -7.2, "ωB97M(2)": -9.9, "CCSD(T)": -10.0}, "spread_across_methods_in_powers_of_ten": 3.2, "in_ωB97M-V": {"set_by": "the products' parting", "ΔH_kJ_per_mol": 383, "log10_of_the_prefactor_of_exp(−ΔH/RT)_per_s": 19.4}}}, "species": [{"species": "Al(NMe2)2(OH)", "name": "bis(dimethylamido)(hydroxo)aluminium", "formula": "C4H13AlN2O", "spin": "singlet", "starts_relaxed": {"by the learned potential": 32, "by DFT, until clearly higher": 1}, "in_PBE0-D3(BJ)": {"bonds_to_the_centre": [{"ligand": "NMe2", "count": 2, "distances_Å": {"Al–N": 1.768}, "bond_order": 0.86, "relaxed_force_constant_N_per_m": 391, "ligand's_intrinsic_charge_e": -0.39}, {"ligand": "OH", "count": 1, "distances_Å": {"Al–O": 1.701}, "bond_order": 0.79, "relaxed_force_constant_N_per_m": 385, "ligand's_intrinsic_charge_e": -0.51}], "angles_degrees": {"N–Al–N": [123], "N–Al–O": [116, 121]}, "centre's_charge_e": {"intrinsic": 1.31, "Bader": 2.46}, "dipole_moment_D": 1.32, "highest_filled_level_eV": -5.97, "orbital_gap_eV": 5.5, "zero_point_energy_kJ_per_mol": 468.8, "entropy_at_298_K_J_per_mol_K": 445, "strongest_harmonic_infrared_bands_[cm⁻¹,km/mol]": [[611, 155], [1032, 271], [1227, 154], [2972, 376], [3003, 209]], "atoms_Å": "Al 0.000 0.000 0.000; C 1.766 -2.055 0.917; N 0.580 -1.259 1.098; C -0.155 -1.635 2.283; H 1.526 -3.127 0.887; H 2.269 -1.808 -0.019; H 2.488 -1.910 1.734; H -1.067 -1.043 2.377; H 0.442 -1.487 3.194; H -0.447 -2.694 2.255; C 2.473 0.830 -1.173; N 1.033 0.779 -1.214; C 0.502 1.467 -2.365; H 2.929 0.316 -2.031; H 2.857 0.365 -0.263; H 2.836 1.867 -1.188; H -0.589 1.418 -2.383; H 0.864 1.026 -3.305; H 0.788 2.528 -2.374; O -1.638 0.428 0.167; H -2.019 1.226 -0.187"}}, {"species": "Al(NMe2)(OH)", "name": "(dimethylamido)(hydroxo)aluminium", "formula": "C2H7AlNO", "spin": "doublet", "⟨S²⟩_in_ωB97M-V": 0.751, "starts_relaxed": {"by the learned potential": 32, "by DFT, until clearly higher": 1}, "in_PBE0-D3(BJ)": {"bonds_to_the_centre": [{"ligand": "NMe2", "count": 1, "distances_Å": {"Al–N": 1.776}, "bond_order": 0.93, "relaxed_force_constant_N_per_m": 372, "ligand's_intrinsic_charge_e": -0.38}, {"ligand": "OH", "count": 1, "distances_Å": {"Al–O": 1.708}, "bond_order": 0.84, "relaxed_force_constant_N_per_m": 365, "ligand's_intrinsic_charge_e": -0.51}], "angles_degrees": {"N–Al–O": [116]}, "centre's_charge_e": {"intrinsic": 0.88, "Bader": 1.65}, "centre's_intrinsic_spin_population": 0.87, "dipole_moment_D": 0.78, "highest_filled_level_eV": -5.74, "orbital_gap_eV": 3.45, "zero_point_energy_kJ_per_mol": 250.7, "entropy_at_298_K_J_per_mol_K": 353, "strongest_harmonic_infrared_bands_[cm⁻¹,km/mol]": [[610, 104], [642, 105], [1020, 121], [2981, 195], [3982, 99]], "atoms_Å": "Al 0.000 0.000 0.000; C 0.111 0.697 -2.759; N 0.804 0.416 -1.528; C 2.240 0.502 -1.663; H 0.398 -0.005 -3.555; H -0.971 0.619 -2.623; H 0.328 1.710 -3.125; H 2.731 0.280 -0.714; H 2.554 1.507 -1.979; H 2.615 -0.208 -2.412; O 1.040 -0.292 1.323; H 0.729 -0.530 2.193"}}, {"species": "NMe2", "name": "dimethylaminyl radical", "formula": "C2H6N", "smiles": "C[N]C", "spin": "doublet", "⟨S²⟩_in_ωB97M-V": 0.754}], "run_times": ["search over shapes, conformers and spins, with the learned potential OrbMol-v2, 3 runs (9 to 21 atoms): 11 to 162 s each on 4 vCPUs (AMD EPYC).", "PBE0-D3(BJ) relaxations and vibrations, in our DFT code (21 atoms): 115 s on 8 vCPUs (AMD EPYC).", "single points in four functionals, with PBE0's charges and bond orders, in our DFT code (21 atoms): 133 s on 8 vCPUs (Intel Xeon).", "PBE0-D3(BJ) relaxations and vibrations, in our DFT code, 2 runs (9 to 12 atoms): 16 to 108 s each on 4 vCPUs (AMD EPYC).", "single points in four functionals, with PBE0's charges and bond orders, in our DFT code, 2 runs (9 to 12 atoms): 31 to 55 s each on 4 vCPUs (AMD EPYC).", "CCSD(T) in a triple-zeta basis, and MP2 in a quadruple-zeta one, in our DFT code, 2 runs (12 to 21 atoms): 105 to 426 s each on 16 vCPUs (AMD EPYC).", "CCSD(T) in a triple-zeta basis, and MP2 in a quadruple-zeta one, in our DFT code (9 atoms): 28 s on 8 vCPUs (AMD EPYC).", "PBE0-D3(BJ) single points of the two unrelaxed fragments, in our DFT code (12 atoms): 10 s on 4 vCPUs (AMD EPYC)."]}